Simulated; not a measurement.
{"formula": "CrAm6Si2S14", "space_group": "P3", "property": "orbital make-up of the electronic states", "method": {"name": "r²SCAN, with Löwdin's projections of the states", "program": "our DFT code", "known_error": "In our tests on 61 crystals, our DFT code and VASP agreed within 0.05 eV on a centre and 1 point on a share nine times in ten, but another choice of orbitals often changes a share by 10 to 60% of itself, and typically moves a centre by 0.1 eV, or by 0.3 for an early metal's d and 0.7 for a metal's p."}, "notes": ["Our DFT code projects the states on free atoms' orbitals, made orthogonal by Löwdin's method, and our own script averages over energy, so counts and shares are approximate.", "A shell's centre is the mean energy of the middle 80% of its filled states, over all its element's atoms, and its marks are the means around their 10% and 90% points. Its count includes its share of the bonds, so a formally empty shell has one too.", "Energies are from the Fermi level, and states are counted down to −12 eV, or −17 for Cr 3d, Am 6d, Si 3p and S 3p. A shell may have gaps between its marks, so its centre is a mean and needn't be a level. Weight in a distant band can pull a mark far out, and the centre too.", "In reality the 5f states of Am are much changed by spin–orbit coupling and by correlation, which are left out, so their figures are only a rough guide.", "Densities of states are of both spins, and are converged to about 5%, except beside narrow peaks and in dips. Those at the Fermi level are averaged over about 0.1 eV, so beside a steep edge they take in its tail.", "The rest of the states lies in shells that aren't named, such as most elements' outer s, or in no orbital, as between the atoms. Most metals' empty p shells aren't projected on, so their neighbours' counts and shares take in part of that weight.", "The d shell of Am is wide enough to take in part of the neighbours' states, so its weight in the filled states and at the Fermi level can be too high.", "The remaining notes are on the crystal's structure and ground state.", "Nearly all the compounds of Am from which the hull is built are copies of like elements' compounds, so a missing competing phase is likelier than usual.", "A partly filled 5f shell has several states in r²SCAN, and a calculation can end in one that is up to 0.1 eV per atom above the lowest, with another gap and another ranking of the magnetic orders. In our tests against measurement, r²SCAN bound trivalent americium too weakly, by about 0.8 eV for each Am atom, and tetravalent by 0.4. So it can make americium divalent where it really isn't.", "The ground state's moments on americium are the spins alone, without the orbital moments that spin–orbit coupling brings. In trivalent americium, the usual kind, the orbital moment cancels the spin, so americium may really have no moment.", "r²SCAN puts the filled 5f levels of americium too high and the empty ones too low, which can close a gap, and then makes its magnetic order unreliable.", "Without a U, r²SCAN can turn an insulating sulfide or selenide with moments into a metal, as r²SCAN did GaV₄S₈ in our tests, though most such metals had no gap in HSE06 either.", "r²SCAN can give a metal moments that are too large, or that the real one lacks, and can choose the wrong order."], "caution": "The crystal's structure or ground state is in some doubt; see the notes after the results.", "values": {"filled_shells": {"Cr 3d": {"electrons_per_atom": 4.7, "centre_eV": -2.41, "lower_mark_eV": -4.9, "upper_mark_eV": -1.0}, "Am 6d": {"electrons_per_atom": 1.9, "centre_eV": null, "lower_mark_eV": null, "upper_mark_eV": -1.6}, "Am 5f": {"electrons_per_atom": 6.5, "centre_eV": -0.79, "lower_mark_eV": -1.8, "upper_mark_eV": -0.3}, "Si 3p": {"electrons_per_atom": 2.1, "centre_eV": null, "lower_mark_eV": null, "upper_mark_eV": -3.5}, "S 3p": {"electrons_per_atom": 4.5, "centre_eV": -2.99, "lower_mark_eV": -5.1, "upper_mark_eV": -1.4}}, "states_at_the_fermi_level_per_eV_per_atom": 0.46, "mean_states_per_eV_per_atom_in_ranges_from_the_fermi_level": {"−1.5 to 0 eV": 1.25, "−0.3 to 0 eV": 0.54, "0 to 0.3 eV": 0.66, "0 to 1.5 eV": 0.15}, "shares_at_the_fermi_level_percent": {"Am 5f": 76, "S 3p": 18, "Am 6d": 3, "the rest": 2}, "states_at_the_fermi_level_per_eV_per_atom_of_its_element": {"Cr 3d": 0.052, "Am 6d": 0.059, "Am 5f": 1.35, "Si 3p": 0.008, "S 3p": 0.14}}, "structure": {"cell": {"a": 10.047, "c": 5.756}, "sites": [["Cr", "1a", 0, 0, 0.0002], ["Am", "3d", 0.1277, 0.356, 0.7336], ["Am", "3d", 0.3598, 0.2371, 0.2273], ["Si", "1b", "1/3", "2/3", 0.147], ["Si", "1c", "2/3", "1/3", 0.6478], ["S", "1b", "1/3", "2/3", 0.5096], ["S", "1c", "2/3", "1/3", 0.0121], ["S", "3d", 0.0793, 0.2345, 0.2278], ["S", "3d", 0.1099, 0.5836, 1.0037], ["S", "3d", 0.2345, 0.1498, 0.7672], ["S", "3d", 0.5199, 0.1101, 0.5083]], "relaxed_in": "r²SCAN", "starting_structure": "a guess, made by putting other elements into another crystal's structure, with its cell estimated from like compounds, by learned potentials and a fit to DFT's volumes"}, "ground_state": {"method": "r²SCAN", "program": "our DFT code", "energy_above_hull_meV_per_atom": 0, "magnetic_order": "ferrimagnetic", "kind_of_order_is_decided_in_this_method": false}, "notes_on_the_results": {"notes": ["Part of Am 6d lies far down, among the s bands, which pull its lower mark down to −12.9 eV, and can pull its centre too, which comes out at −5.19 eV, so neither is given as a value.", "Part of Si 3p lies far down, among the s bands, which pull its lower mark down to −13.1 eV, and can pull its centre too, which comes out at −7.39 eV, so neither is given as a value.", "Within 1.5 eV of the Fermi level the density of states, per eV and atom and averaged over about 0.1 eV, is highest (2.28) at −0.60 eV. It stays above half of that from −1.18 to −0.38 eV. Unaveraged, it is under 0.002, as in a gap or a very light band, from about +0.36 to +1.46 eV.", "The remaining notes are on the crystal's structure and ground state.", "The magnetic order is undecided, since the lowest states are too close to rank with confidence.", "The Cr ions lie on a symmetry axis and, by a rough count from the net moment, may have their d level partly filled, and no run started from a Jahn–Teller distortion that alternates from ion to ion. So r²SCAN could have missed a gap that needs such a distortion, or an order of the orbitals or charges.", "Spin–orbit coupling takes the ground state's density of states at the Fermi level from 0.46 to 0.63 per eV per atom. So large a change may come from a sharp peak, and is then unreliable."]}, "run_times": {"this_property": ["Our DFT code, r²SCAN single point with density of states (23 atoms, 96 k-points, 768-point k-mesh for the density of states, spin-polarised): 3.8 min on 16 vCPUs (AMD EPYC)."]}}